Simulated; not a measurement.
{"formula": "Mg5ZnIn2", "space_group": "I4/mmm", "property": "electric field gradients and quadrupole couplings", "method": {"name": "r²SCAN", "program": "dft", "known_error": "In our tests on 74 crystals, 83 quadrupole couplings of various elements lay typically 10% from the measured ones, and within 25% four times in five, though small ones can be far off."}, "notes": ["Spin–orbit coupling is left out, which can move the gradients at and beside In. In our tests it moved some heavy elements' by next to nothing, and Bi's in Bi₂Se₃ by over half."], "caution": "Some of these results are doubtful; see the notes after them.", "structure": {"cell": {"a": 4.437, "c": 17.376}, "sites": [["Mg", "2a", 0, 0, 0], ["Mg", "8g", 0, 0.5, 0.1197], ["Zn", "2b", 0, 0, 0.5], ["In", "4e", 0, 0, 0.2486]], "relaxed_in": "r²SCAN", "starting_structure": "a calculated one from the Alexandria database"}, "values": {"sites": null}, "ground_state": {"method": "r²SCAN", "program": "dft", "energy_above_hull_meV_per_atom": 70, "magnetic_order": "none"}, "notes_on_the_results": {"notes": ["The gradients are for atoms at rest. Vzz is the tensor's principal value of largest size, in 10²¹ V/m², and η its asymmetry. C_Q is the size of eQVzz/h, for ¹¹⁵In, which has spin 9/2 and Q = +772 mb (Stone, IAEA, INDC(NDS)-0833, 2021). A site's number counts its element's sites in the structure's order. None is given as a value, since a gradient at In didn't settle.", "The gradient at In didn't settle, since its Vzz of about −2.01 changes by 0.74 on a coarser mesh of k-points.", "Vzz at other sites: Mg1 −0.23, Mg2 −0.13 (with η = 0.92, so of unsure sign), Zn −0.58.", "At another element's site that isn't called unsure, a coarser mesh of k-points may change the gradient by up to a quarter, or by 0.04 × 10²¹ V/m² where it is small."]}, "run_times": {"this_property": ["r²SCAN single point with electric field gradients (8 atoms, 2,352 k-points): 8 s on 16 vCPUs (AMD EPYC).", "r²SCAN single point with electric field gradients (8 atoms, 1,125 k-points): 18 s on 4 vCPUs (AMD EPYC).", "Together these used 3.3 vCPU-minutes."]}}